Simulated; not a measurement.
{"formula": "Ca4AgZn", "space_group": "P4/mmm", "property": "relaxed structure and formation energy", "method": {"name": "r²SCAN", "program": "dft", "known_error": "On alloys and other crystals with few anions or none in our tests, it missed measured formation enthalpies by 0.05 eV per atom and volumes by 1.5% on average. Its competing phases and elements may have used any of our builds. Put on one zero, their energies agreed within 0.13 meV per atom in nine of ten, but about one magnetic run in fifty ended in another state."}, "notes": ["A learned potential took the relaxation's first steps, and DFT finished it. No distortion of lower symmetry was looked for, except any that an order of spins or orbitals brings, so the crystal may be unstable against one.", "In our tests the cohesive energies of 22 transition metals missed by 0.4 eV per atom on average, and a compound carries its elements' errors in proportion.", "The states at the Fermi level are averaged over about 0.1 eV.", "A label such as Ca1 counts that element's sites, in the structure's order.", "The formation energy is relative to fcc Ca, fcc Ag and hcp Zn."], "values": {"formation_energy_eV_per_atom": -0.185, "cohesive_energy_eV_per_atom": 2.3, "band_gap_eV": 0.0, "states_at_fermi_level_per_eV_per_atom": 0.58, "unenhanced_sommerfeld_coefficient_mJ_per_K2_per_mol_of_atoms": 1.36, "density_g_per_cm3": 3.02, "volume_Å3_per_atom": 30.55, "magnetic_order": "antiferromagnetic", "kind_of_order_is_decided_in_this_method": true, "net_moment_μB_per_formula_unit": 0.0, "dimensions_of_bonding": 3, "is_polar": false, "nearest_neighbours_Å": {"Ca–Zn": 3.16, "Ca–Ag": 3.18}, "neighbours": {"Ca1": "4 Zn at 3.16 Å and 9 Ca (1 at 3.53, 4 at 3.71 and 4 at 4.05 Å)", "Ca2": "4 Ag at 3.18 Å and 9 Ca (1 at 3.59, 4 at 3.71 and 4 at 4.05 Å)", "Ag": "8 Ca at 3.18 Å [cube]", "Zn": "8 Ca at 3.16 Å [cube]"}, "shortest_distances_of_other_pairs_Å": {"Ag–Ag": 3.71, "Zn–Zn": 3.71}, "energy_above_hull_meV_per_atom": null}, "structure": {"cell": {"a": 3.715, "c": 13.284}, "sites": [["Ca", "2g", 0, 0, 0.3673], ["Ca", "2h", 0.5, 0.5, 0.1351], ["Ag", "1a", 0, 0, 0], ["Zn", "1d", 0.5, 0.5, 0.5]], "relaxed_in": "r²SCAN", "before_relaxation": {"source": "a calculated one from the Alexandria database", "space_group": "P4/mmm", "cell": {"a": 3.75, "c": 13.021}, "sites": [["Ca", "2g", 0, 0, 0.363], ["Ca", "2h", 0.5, 0.5, 0.1382], ["Ag", "1a", 0, 0, 0], ["Zn", "1d", 0.5, 0.5, 0.5]]}}, "notes_on_the_results": {"notes": ["The energy above the hull has no value, since the competing phases weren't searched for spins that no one atom holds, which could lower them too. Nor were the elements, so the formation energy may be too low. The crystal's state without spin lies at least 20 meV per atom above the hull, by our list of measured and predicted phases in the same method, and perhaps much more.", "The spin density's absolute value adds up to 0.83 μB per formula unit, and the moments within atomic spheres, without their signs, to 0.08. Before it's relaxed, this state lies 2.0 meV per atom below the one without spin, and 2.4 on a finer k-mesh. DFT often gives a metal weak moments that the real one lacks, so this one's may not be real."]}, "run_times": {"relaxation_and_ground_state": ["The learned potential PET-MAD, first guess at the structure, which DFT may not use (6 atoms): 12 s on 4 vCPUs (Intel Xeon).", "r²SCAN single point, 11 runs: from 7 s (6 atoms, 196 k-points, light settings) to 39 s (12 atoms, 100 k-points, spin-polarised, light settings) on 4 vCPUs, summing to 3.4 min.", "r²SCAN relaxation, 3 runs (6 atoms): from 7 s (484 k-points, 4 steps) to 14 s (196 k-points, spin-polarised, 5 steps) on 16 vCPUs (AMD EPYC), summing to 34 s.", "r²SCAN single point, 18 runs: from 7 s (6 atoms, 128 k-points, light settings) to 4.2 min (6 atoms, 1,176 k-points, spin-polarised) on 4 vCPUs (Intel Xeon), summing to 16 min.", "r²SCAN relaxation (6 atoms, 484 k-points, spin-polarised, 5 steps): 4.2 min on 4 vCPUs (Intel Xeon).", "r²SCAN single point with band energies (6 atoms, 484 k-points, bands at 141 k-points, spin-polarised): 2.6 min on 4 vCPUs (Intel Xeon).", "Together these used 1.9 vCPU-hours."]}}